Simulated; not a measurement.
{"series": "Interstitials in monolayer MoTe₂", "what_changes": "what is put in", "about": "These values are gathered from the members' own records, and the series may have further members that aren't given here. A pair of members is compared in the methods that have both. The methods disagree on it if two put it in opposite orders, each by more than any stated margin, and it's otherwise too close to tell if one is within that margin. Signs are counted likewise. A percentage is null where the mean size is within the margin. Agreement between methods doesn't show that they're right.", "quantities": [{"quantity": "the neutral defect's formation energy, with every element from its own phase, in eV", "methods_and_checks": ["Plane-wave DFT, of single defects or pairs in free-standing monolayers, in cells of 72 to 252 sites at Γ, with no spin–orbit coupling. Each charge's lowest shape and spin was searched for, and charged cells are corrected to a lone defect. HSE06, r²SCAN+rVV10 and rev-vdW-DF2 are relaxed on their own lattices. The screened hybrid, whose exact exchange follows the sheet's screening, is a single point on HSE06's structure. X_Y is X on a site of Y, v a vacancy, ad an adatom and i an interstitial. The levels missed their lab check, by about 15% of the gap against 12 that were measured on substrates, and ordered those no better than chance. HSE06's type of doping was right in 24 of 26 cases. No formation energy was checked against a measurement."], "members": [{"member": "H_i", "HSE06": 0.65, "r²SCAN+rVV10": 0.7, "rev-vdW-DF2": 0.77}, {"member": "Li_i", "note": "At the charge 0 the same atoms were 0.9 eV lower as another defect, in HSE06, which isn't counted.", "HSE06": 0.99, "r²SCAN+rVV10": 1.14, "rev-vdW-DF2": 1.47}, {"member": "Be_i", "HSE06": 0.9, "r²SCAN+rVV10": 1.08, "rev-vdW-DF2": 1.06}, {"member": "B_i", "HSE06": 1.28, "r²SCAN+rVV10": 1.43, "rev-vdW-DF2": 1.41}, {"member": "C_i", "HSE06": 2.77, "r²SCAN+rVV10": 2.73, "rev-vdW-DF2": 2.5}, {"member": "N_i", "note": "At the charge 0 the same atoms were 0.2 eV lower as another defect, in HSE06, which isn't counted.", "HSE06": 2.42, "r²SCAN+rVV10": 2.0, "rev-vdW-DF2": 1.83}, {"member": "O_i", "HSE06": -0.17, "r²SCAN+rVV10": -0.69, "rev-vdW-DF2": -0.84}, {"member": "Al_i", "HSE06": 1.51, "r²SCAN+rVV10": 1.66, "rev-vdW-DF2": 1.74}, {"member": "Si_i", "HSE06": 0.93, "r²SCAN+rVV10": 1.13, "rev-vdW-DF2": 1.18}, {"member": "P_i", "note": "At the charge 0 the same atoms were 0.7 eV lower as another defect, in HSE06, which isn't counted.", "HSE06": 1.28, "r²SCAN+rVV10": 1.48, "rev-vdW-DF2": 1.51}, {"member": "Ti_i", "HSE06": 0.28, "r²SCAN+rVV10": 0.44, "rev-vdW-DF2": 0.59}, {"member": "V_i", "note": "Its reservoir is a metal that HSE06 suits poorly.", "HSE06": 0.4, "r²SCAN+rVV10": 0.83, "rev-vdW-DF2": 1.03}, {"member": "Cr_i", "note": "Its reservoir is a metal that HSE06 suits poorly.", "HSE06": 1.74, "r²SCAN+rVV10": 1.58, "rev-vdW-DF2": 1.58}, {"member": "Mn_i", "note": "Its reservoir is a metal that HSE06 suits poorly.", "HSE06": 1.18, "r²SCAN+rVV10": 0.88, "rev-vdW-DF2": 1.14}, {"member": "Fe_i", "note": "Its reservoir is a metal that HSE06 suits poorly.", "HSE06": 1.42, "r²SCAN+rVV10": 1.4, "rev-vdW-DF2": 1.29}, {"member": "Co_i", "note": "Its reservoir is a metal that HSE06 suits poorly.", "HSE06": 1.44, "r²SCAN+rVV10": 1.44, "rev-vdW-DF2": 1.28}, {"member": "Ni_i", "note": "Its reservoir is a metal that HSE06 suits poorly.", "HSE06": 0.91, "r²SCAN+rVV10": 0.88, "rev-vdW-DF2": 0.83}, {"member": "Cu_i", "HSE06": 2.06, "r²SCAN+rVV10": 1.96, "rev-vdW-DF2": 1.98}, {"member": "Zr_i", "note": "At the charge 0 the same atoms were 0.1 eV lower as another defect, in r²SCAN+rVV10, which isn't counted."}, {"member": "Nb_i", "note": "At the charge 0 the same atoms were 0.1 eV lower as another defect, in HSE06, which isn't counted.", "HSE06": 1.21, "r²SCAN+rVV10": 1.48, "rev-vdW-DF2": 1.66}, {"member": "Mo_i", "HSE06": 1.9, "r²SCAN+rVV10": 2.13, "rev-vdW-DF2": 2.18}, {"member": "Ru_i", "note": "Its reservoir is a metal that HSE06 suits poorly. At the charge 0, r²SCAN+rVV10 has another shape or spin than HSE06, and rev-vdW-DF2 starts from that.", "HSE06": 1.84, "r²SCAN+rVV10": 2.23, "rev-vdW-DF2": 2.21}, {"member": "Pd_i", "note": "Its reservoir is a metal that HSE06 suits poorly. At the charge 0, r²SCAN+rVV10 has another shape or spin than HSE06, and rev-vdW-DF2 starts from that. At the charge 0 the same atoms were 0.8 eV lower as another defect, in HSE06, which isn't counted.", "HSE06": 1.85, "r²SCAN+rVV10": 2.0, "rev-vdW-DF2": 1.93}, {"member": "Te_i", "note": "At the charge 0 the same atoms were 2.2 eV lower as another defect, in HSE06, which isn't counted.", "HSE06": 3.32, "r²SCAN+rVV10": 3.42, "rev-vdW-DF2": 3.47}, {"member": "Hf_i", "HSE06": 0.57, "r²SCAN+rVV10": 0.74, "rev-vdW-DF2": 0.92}, {"member": "Ta_i", "HSE06": 1.55, "r²SCAN+rVV10": 1.79, "rev-vdW-DF2": 1.97}, {"member": "W_i", "HSE06": 2.42, "r²SCAN+rVV10": 2.66, "rev-vdW-DF2": 2.65}, {"member": "Re_i", "note": "Its reservoir is a metal that HSE06 suits poorly.", "HSE06": 2.55, "r²SCAN+rVV10": 2.84, "rev-vdW-DF2": 2.88}, {"member": "Pt_i", "note": "Its reservoir is a metal that HSE06 suits poorly.", "HSE06": 1.65, "r²SCAN+rVV10": 1.94, "rev-vdW-DF2": 1.95}, {"member": "Au_i", "note": "At the charge 0 the same atoms were 1.2 eV lower as another defect, in HSE06, which isn't counted.", "HSE06": 3.29, "r²SCAN+rVV10": 3.24, "rev-vdW-DF2": 3.12}]}, {"quantity": "the (+1/0) level, in eV above the middle of each method's own gap", "methods_and_checks": ["Plane-wave DFT, of single defects or pairs in free-standing monolayers, in cells of 72 to 252 sites at Γ, with no spin–orbit coupling. Each charge's lowest shape and spin was searched for, and charged cells are corrected to a lone defect. HSE06, r²SCAN+rVV10 and rev-vdW-DF2 are relaxed on their own lattices. The screened hybrid, whose exact exchange follows the sheet's screening, is a single point on HSE06's structure. X_Y is X on a site of Y, v a vacancy, ad an adatom and i an interstitial. The levels missed their lab check, by about 15% of the gap against 12 that were measured on substrates, and ordered those no better than chance. HSE06's type of doping was right in 24 of 26 cases. No formation energy was checked against a measurement."], "members": [{"member": "H_i", "note": "HSE06's gap is 1.57 eV.", "HSE06": 0.05, "screened hybrid": 0.14, "r²SCAN+rVV10": 0.13, "rev-vdW-DF2": 0.23}, {"member": "Li_i", "note": "HSE06's gap is 1.57 eV. At the charge +1 the carrier is lower when spread over the cell in HSE06, where a higher state that holds it is counted. At the charge +1 the same atoms were 1.9 eV lower as another defect, in r²SCAN+rVV10's rough search, which isn't counted. At the charge 0 the same atoms were 0.9 eV lower as another defect, in HSE06, which isn't counted.", "HSE06": -0.96, "screened hybrid": -0.84, "r²SCAN+rVV10": -0.8, "rev-vdW-DF2": -0.6}, {"member": "Be_i", "note": "HSE06's gap is 1.57 eV.", "HSE06": -0.71, "screened hybrid": -0.63, "r²SCAN+rVV10": -0.64, "rev-vdW-DF2": -0.66}, {"member": "B_i", "note": "HSE06's gap is 1.57 eV.", "HSE06": -0.17, "screened hybrid": -0.12, "r²SCAN+rVV10": -0.12, "rev-vdW-DF2": -0.08}, {"member": "C_i", "note": "HSE06's gap is 1.57 eV.", "HSE06": -0.56, "screened hybrid": -0.5, "r²SCAN+rVV10": -0.5, "rev-vdW-DF2": -0.52}, {"member": "N_i", "note": "HSE06's gap is 1.57 eV. At the charge 0 the same atoms were 0.2 eV lower as another defect, in HSE06, which isn't counted.", "HSE06": -0.49, "screened hybrid": -0.51, "r²SCAN+rVV10": -0.47, "rev-vdW-DF2": -0.34}, {"member": "O_i", "note": "HSE06's gap is 1.57 eV.", "HSE06": -0.84, "screened hybrid": -0.81, "r²SCAN+rVV10": -0.78, "rev-vdW-DF2": -0.75}, {"member": "Al_i", "note": "HSE06's gap is 1.57 eV.", "HSE06": -0.53, "screened hybrid": -0.44, "r²SCAN+rVV10": -0.44, "rev-vdW-DF2": -0.46}, {"member": "Si_i", "note": "HSE06's gap is 1.57 eV.", "HSE06": -0.93, "screened hybrid": -0.82, "r²SCAN+rVV10": -0.81, "rev-vdW-DF2": -0.76}, {"member": "P_i", "note": "HSE06's gap is 1.57 eV. At the charge 0 the same atoms were 0.7 eV lower as another defect, in HSE06, which isn't counted.", "HSE06": 0.15, "screened hybrid": 0.23, "r²SCAN+rVV10": 0.22, "rev-vdW-DF2": 0.27}, {"member": "Ti_i", "note": "HSE06's gap is 1.57 eV.", "HSE06": -0.79, "screened hybrid": -0.68, "r²SCAN+rVV10": -0.68, "rev-vdW-DF2": -0.66}, {"member": "V_i", "note": "HSE06's gap is 1.57 eV.", "HSE06": -0.17, "screened hybrid": -0.03, "r²SCAN+rVV10": -0.03, "rev-vdW-DF2": 0.03}, {"member": "Cr_i", "note": "HSE06's gap is 1.57 eV.", "HSE06": -0.37, "screened hybrid": -0.28, "r²SCAN+rVV10": -0.25, "rev-vdW-DF2": -0.15}, {"member": "Mn_i", "note": "HSE06's gap is 1.57 eV.", "HSE06": -0.35, "screened hybrid": -0.34, "r²SCAN+rVV10": -0.36}, {"member": "Fe_i", "note": "HSE06's gap is 1.57 eV.", "HSE06": -0.29, "screened hybrid": -0.2, "r²SCAN+rVV10": -0.21, "rev-vdW-DF2": -0.19}, {"member": "Co_i", "note": "HSE06's gap is 1.57 eV.", "HSE06": -0.4, "screened hybrid": -0.47, "r²SCAN+rVV10": -0.44, "rev-vdW-DF2": -0.51}, {"member": "Ni_i", "note": "HSE06's gap is 1.57 eV.", "HSE06": -0.77, "screened hybrid": -0.74, "r²SCAN+rVV10": -0.73, "rev-vdW-DF2": -0.72}, {"member": "Cu_i", "note": "HSE06's gap is 1.57 eV.", "HSE06": -0.27, "screened hybrid": -0.17, "r²SCAN+rVV10": -0.17, "rev-vdW-DF2": -0.11}, {"member": "Zr_i", "note": "HSE06's gap is 1.57 eV. At the charge 0 the same atoms were 0.1 eV lower as another defect, in r²SCAN+rVV10, which isn't counted.", "HSE06": -0.76, "screened hybrid": -0.65, "r²SCAN+rVV10": -0.65, "rev-vdW-DF2": -0.64}, {"member": "Nb_i", "note": "HSE06's gap is 1.57 eV. At the charge 0 the same atoms were 0.1 eV lower as another defect, in HSE06, which isn't counted.", "HSE06": -0.08, "screened hybrid": 0.0, "r²SCAN+rVV10": -0.01, "rev-vdW-DF2": 0.03}, {"member": "Mo_i", "note": "HSE06's gap is 1.57 eV.", "HSE06": -0.39, "screened hybrid": -0.31, "r²SCAN+rVV10": -0.33, "rev-vdW-DF2": -0.39}, {"member": "Ru_i", "note": "HSE06's gap is 1.57 eV. At the charge 0, r²SCAN+rVV10 has another shape or spin than HSE06, and rev-vdW-DF2 starts from that.", "HSE06": -0.38, "r²SCAN+rVV10": -0.34, "rev-vdW-DF2": -0.42}, {"member": "Pd_i", "note": "HSE06's gap is 1.57 eV. At the charge 0, r²SCAN+rVV10 has another shape or spin than HSE06, and rev-vdW-DF2 starts from that. At the charge 0 the same atoms were 0.8 eV lower as another defect, in HSE06, which isn't counted.", "HSE06": -0.46, "screened hybrid": -0.38, "r²SCAN+rVV10": -0.51, "rev-vdW-DF2": -0.59}, {"member": "Te_i", "note": "HSE06's gap is 1.57 eV. At the charge 0 the same atoms were 2.2 eV lower as another defect, in HSE06, which isn't counted.", "HSE06": -0.39, "screened hybrid": -0.3, "r²SCAN+rVV10": -0.29, "rev-vdW-DF2": -0.17}, {"member": "Hf_i", "note": "HSE06's gap is 1.57 eV.", "HSE06": -0.75, "screened hybrid": -0.64, "r²SCAN+rVV10": -0.64, "rev-vdW-DF2": -0.62}, {"member": "Ta_i", "note": "HSE06's gap is 1.57 eV.", "HSE06": -0.06, "screened hybrid": -0.01, "r²SCAN+rVV10": -0.06, "rev-vdW-DF2": 0.02}, {"member": "W_i", "note": "HSE06's gap is 1.57 eV.", "HSE06": -0.4, "r²SCAN+rVV10": -0.34, "rev-vdW-DF2": -0.41}, {"member": "Re_i", "note": "HSE06's gap is 1.57 eV.", "HSE06": -0.21, "screened hybrid": -0.18, "r²SCAN+rVV10": -0.18, "rev-vdW-DF2": -0.17}, {"member": "Pt_i", "note": "HSE06's gap is 1.57 eV.", "HSE06": -0.45, "screened hybrid": -0.37, "r²SCAN+rVV10": -0.37, "rev-vdW-DF2": -0.43}, {"member": "Au_i", "note": "HSE06's gap is 1.57 eV. At the charge +1, r²SCAN+rVV10 has another shape or spin than HSE06, and rev-vdW-DF2 starts from that. At the charge 0 the same atoms were 1.2 eV lower as another defect, in HSE06, which isn't counted.", "HSE06": -0.43, "screened hybrid": -0.37, "r²SCAN+rVV10": -0.39, "rev-vdW-DF2": -0.47}]}, {"quantity": "the (0/-1) level, in eV above the middle of each method's own gap", "methods_and_checks": ["Plane-wave DFT, of single defects or pairs in free-standing monolayers, in cells of 72 to 252 sites at Γ, with no spin–orbit coupling. Each charge's lowest shape and spin was searched for, and charged cells are corrected to a lone defect. HSE06, r²SCAN+rVV10 and rev-vdW-DF2 are relaxed on their own lattices. The screened hybrid, whose exact exchange follows the sheet's screening, is a single point on HSE06's structure. X_Y is X on a site of Y, v a vacancy, ad an adatom and i an interstitial. The levels missed their lab check, by about 15% of the gap against 12 that were measured on substrates, and ordered those no better than chance. HSE06's type of doping was right in 24 of 26 cases. No formation energy was checked against a measurement."], "members": [{"member": "H_i", "note": "HSE06's gap is 1.57 eV. In the screened hybrid the perfect sheet's own level for trapped electrons is deeper than this one or within 0.2 eV of it, so in this step the defect holds them little better, if at all. At the charge -1, r²SCAN+rVV10 has another shape or spin than HSE06, and rev-vdW-DF2 starts from that.", "HSE06": 0.63, "screened hybrid": 0.73, "r²SCAN+rVV10": 0.7, "rev-vdW-DF2": 0.7}, {"member": "Li_i", "note": "HSE06's gap is 1.57 eV. At the charge 0 the same atoms were 0.9 eV lower as another defect, in HSE06, which isn't counted.", "HSE06": 0.49, "screened hybrid": 0.51, "r²SCAN+rVV10": 0.46, "rev-vdW-DF2": 0.26}, {"member": "Be_i", "note": "HSE06's gap is 1.57 eV.", "HSE06": 0.24, "screened hybrid": 0.29, "r²SCAN+rVV10": 0.3, "rev-vdW-DF2": 0.38}, {"member": "B_i", "note": "HSE06's gap is 1.57 eV.", "HSE06": 0.27, "screened hybrid": 0.34, "r²SCAN+rVV10": 0.33, "rev-vdW-DF2": 0.29}, {"member": "C_i", "note": "HSE06's gap is 1.57 eV. In HSE06 and the screened hybrid the perfect sheet's own level for trapped electrons is deeper than this one or within 0.2 eV of it, so in this step the defect holds them little better, if at all. At the charge -1 the carrier is lower when spread over the cell in r²SCAN+rVV10, where a higher state that holds it is counted.", "HSE06": 0.94, "screened hybrid": 1.06, "r²SCAN+rVV10": 1.0, "rev-vdW-DF2": 1.01}, {"member": "N_i", "note": "HSE06's gap is 1.57 eV. In HSE06 and the screened hybrid the perfect sheet's own level for trapped electrons is deeper than this one or within 0.2 eV of it, so in this step the defect holds them little better, if at all. At the charge 0 the same atoms were 0.2 eV lower as another defect, in HSE06, which isn't counted.", "HSE06": 0.77, "screened hybrid": 0.85, "r²SCAN+rVV10": 0.84}, {"member": "O_i", "note": "HSE06's gap is 1.57 eV. In HSE06 and the screened hybrid the perfect sheet's own level for trapped electrons is deeper than this one or within 0.2 eV of it, so in this step the defect holds them little better, if at all.", "HSE06": 0.71, "screened hybrid": 0.8, "r²SCAN+rVV10": 0.76, "rev-vdW-DF2": 0.76}, {"member": "Al_i", "note": "HSE06's gap is 1.57 eV.", "HSE06": 0.08, "screened hybrid": 0.08, "r²SCAN+rVV10": 0.15, "rev-vdW-DF2": 0.14}, {"member": "Si_i", "note": "HSE06's gap is 1.57 eV. In HSE06 and the screened hybrid the perfect sheet's own level for trapped electrons is deeper than this one or within 0.2 eV of it, so in this step the defect holds them little better, if at all.", "HSE06": 0.75, "screened hybrid": 0.82, "r²SCAN+rVV10": 0.81}, {"member": "P_i", "note": "HSE06's gap is 1.57 eV. In HSE06 and the screened hybrid the perfect sheet's own level for trapped electrons is deeper than this one or within 0.2 eV of it, so in this step the defect holds them little better, if at all. At the charge -1 the carrier is lower when spread over the cell in HSE06, where a higher state that holds it is counted. At the charge 0 the same atoms were 0.7 eV lower as another defect, in HSE06, which isn't counted. In HSE06 the charge -1 is never the lowest (negative U).", "HSE06": 0.95, "screened hybrid": 0.97, "r²SCAN+rVV10": 0.74, "rev-vdW-DF2": 0.79}, {"member": "Ti_i", "note": "HSE06's gap is 1.57 eV.", "screened hybrid": 0.62, "r²SCAN+rVV10": 0.6}, {"member": "V_i", "note": "HSE06's gap is 1.57 eV. In HSE06 and the screened hybrid the perfect sheet's own level for trapped electrons is deeper than this one or within 0.2 eV of it, so in this step the defect holds them little better, if at all.", "HSE06": 0.65, "screened hybrid": 0.74, "r²SCAN+rVV10": 0.72}, {"member": "Cr_i", "note": "HSE06's gap is 1.57 eV.", "HSE06": 0.42, "screened hybrid": 0.47, "r²SCAN+rVV10": 0.45, "rev-vdW-DF2": 0.52}, {"member": "Mn_i", "note": "HSE06's gap is 1.57 eV.", "HSE06": 0.61, "screened hybrid": 0.71, "rev-vdW-DF2": 0.73}, {"member": "Fe_i", "note": "HSE06's gap is 1.57 eV.", "HSE06": 0.57, "r²SCAN+rVV10": 0.64, "rev-vdW-DF2": 0.69}, {"member": "Co_i", "note": "HSE06's gap is 1.57 eV. In the screened hybrid the perfect sheet's own level for trapped electrons is deeper than this one or within 0.2 eV of it, so in this step the defect holds them little better, if at all. At the charge -1, r²SCAN+rVV10 has another shape or spin than HSE06, and rev-vdW-DF2 starts from that.", "HSE06": 0.53, "screened hybrid": 0.81, "r²SCAN+rVV10": 0.34, "rev-vdW-DF2": 0.22}, {"member": "Ni_i", "note": "HSE06's gap is 1.57 eV.", "HSE06": 0.62, "r²SCAN+rVV10": 0.64}, {"member": "Cu_i", "note": "HSE06's gap is 1.57 eV.", "HSE06": 0.35, "screened hybrid": 0.41, "r²SCAN+rVV10": 0.41, "rev-vdW-DF2": 0.47}, {"member": "Zr_i", "note": "HSE06's gap is 1.57 eV. At the charge 0 the same atoms were 0.1 eV lower as another defect, in r²SCAN+rVV10, which isn't counted.", "HSE06": 0.5, "screened hybrid": 0.59, "r²SCAN+rVV10": 0.56, "rev-vdW-DF2": 0.61}, {"member": "Nb_i", "note": "HSE06's gap is 1.57 eV. At the charge 0 the same atoms were 0.1 eV lower as another defect, in HSE06, which isn't counted.", "HSE06": 0.3, "screened hybrid": 0.42, "r²SCAN+rVV10": 0.39, "rev-vdW-DF2": 0.38}, {"member": "Mo_i", "note": "HSE06's gap is 1.57 eV.", "HSE06": 0.45, "screened hybrid": 0.54, "r²SCAN+rVV10": 0.52, "rev-vdW-DF2": 0.56}, {"member": "Ru_i", "note": "HSE06's gap is 1.57 eV. At the charge 0, r²SCAN+rVV10 has another shape or spin than HSE06, and rev-vdW-DF2 starts from that.", "HSE06": 0.3, "screened hybrid": 0.26, "r²SCAN+rVV10": 0.27, "rev-vdW-DF2": 0.33}, {"member": "Pd_i", "note": "HSE06's gap is 1.57 eV. At the charge 0, r²SCAN+rVV10 has another shape or spin than HSE06, and rev-vdW-DF2 starts from that. At the charge 0 the same atoms were 0.8 eV lower as another defect, in HSE06, which isn't counted.", "screened hybrid": 0.31, "r²SCAN+rVV10": 0.44, "rev-vdW-DF2": 0.49}, {"member": "Te_i", "note": "HSE06's gap is 1.57 eV. At the charge 0 the same atoms were 2.2 eV lower as another defect, in HSE06, which isn't counted.", "screened hybrid": 0.57, "r²SCAN+rVV10": 0.55, "rev-vdW-DF2": 0.57}, {"member": "Hf_i", "note": "HSE06's gap is 1.57 eV.", "HSE06": 0.52, "screened hybrid": 0.59, "r²SCAN+rVV10": 0.58, "rev-vdW-DF2": 0.63}, {"member": "Ta_i", "note": "HSE06's gap is 1.57 eV.", "HSE06": 0.18, "screened hybrid": 0.31, "r²SCAN+rVV10": 0.31, "rev-vdW-DF2": 0.28}, {"member": "W_i", "note": "HSE06's gap is 1.57 eV.", "HSE06": 0.46, "screened hybrid": 0.54, "r²SCAN+rVV10": 0.53, "rev-vdW-DF2": 0.58}, {"member": "Re_i", "note": "HSE06's gap is 1.57 eV.", "HSE06": 0.38, "screened hybrid": 0.44, "r²SCAN+rVV10": 0.43, "rev-vdW-DF2": 0.49}, {"member": "Pt_i", "note": "HSE06's gap is 1.57 eV.", "HSE06": 0.41, "screened hybrid": 0.42, "r²SCAN+rVV10": 0.41, "rev-vdW-DF2": 0.43}, {"member": "Au_i", "note": "HSE06's gap is 1.57 eV. At the charge 0 the same atoms were 1.2 eV lower as another defect, in HSE06, which isn't counted.", "HSE06": 0.22, "screened hybrid": 0.26, "r²SCAN+rVV10": 0.26, "rev-vdW-DF2": 0.23}]}]}